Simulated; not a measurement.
{"formula": "KFe4(PO4)3", "space_group": "P2_1/c", "property": "electric field gradients and quadrupole couplings", "method": {"name": "r²SCAN+U (U = 2.5 eV on Fe)", "program": "dft", "known_error": "In our tests on 74 crystals, none a known magnet or with a U, 83 quadrupole couplings lay typically 10% from the measured ones, but small ones can be far off, and in four salts with nearly degenerate d orbitals Fe's Mössbauer splittings were mostly 1.6 to 3 times too large."}, "notes": ["The gradients are for atoms at rest. Vzz is the tensor's principal value of largest size. A coupling is the size of eQVzz/h, for the isotope's tabulated quadrupole moment Q (Stone, IAEA, INDC(NDS)-0833, 2021). A site's number counts its element's sites in the structure's order.", "The gradients are those of the magnetic state, whose order, uneven filling of the orbitals or slight distortion can give a site a gradient or an asymmetry that the structure's symmetry forbids. Where it makes a site's atoms differ, the largest is given. An NQR line leaves out the hyperfine field of that order, which would split it.", "The remaining notes are on the crystal's structure and ground state.", "In our tests on oxides, the gap in r²SCAN with a U missed measured ones by 0.5 eV on average, and was about as often too wide as too narrow.", "r²SCAN+U can choose the wrong magnetic order, or give one to a crystal that really has none.", "With a U, an order of the d orbitals can distort a crystal far more than it really does."], "caution": "Some of these results are doubtful; see the notes after them.", "structure": {"cell": {"a": 6.25, "b": 9.828, "c": 17.742, "beta": 110.33}, "sites": [["K", "4e", 0.049, 0.2052, 0.0348], ["Fe", "4e", 0.0495, 0.2461, 0.2963], ["Fe", "4e", 0.3469, 0.5183, 0.36], ["Fe", "4e", 0.4108, 0.5381, 0.9059], ["Fe", "4e", 0.4459, 0.7485, 0.199], ["P", "4e", 0.1578, 0.0455, 0.6662], ["P", "4e", 0.2245, 0.0381, 0.215], ["P", "4e", 0.4695, 0.214, 0.9634], ["O", "4e", 0.0152, 0.5943, 0.3275], ["O", "4e", 0.0844, 0.5904, 0.8805], ["O", "4e", 0.1696, 0.6108, 0.182], ["O", "4e", 0.2258, 0.6176, 0.7226], ["O", "4e", 0.2307, 0.1593, 0.9089], ["O", "4e", 0.2419, 0.1191, 0.7511], ["O", "4e", 0.3067, 0.1008, 0.302], ["O", "4e", 0.3159, 0.0861, 0.6217], ["O", "4e", 0.371, 0.685, 0.5852], ["O", "4e", 0.3946, 0.0905, 0.1768], ["O", "4e", 0.4486, 0.6431, 0.4564], ["O", "4e", 0.4553, 0.1322, 0.4783]], "relaxed_in": "r²SCAN+U (U = 2.5 eV on Fe)", "starting_structure": "a calculated one from the Materials Project"}, "values": {"sites": {"K": {"Vzz_1e21_V_per_m2": 2.13, "asymmetry": 0.62, "Vzz_axis": "at 52° to its shortest bond (to O)", "isotope": "39K", "quadrupole_coupling_size_MHz": 3.1, "highest_NQR_line_MHz": 1.65}, "Fe1": {"Vzz_1e21_V_per_m2": 17.2, "asymmetry": 0.41}, "Fe2": {"Vzz_1e21_V_per_m2": 16.7, "asymmetry": 0.63}, "Fe3": {"Vzz_1e21_V_per_m2": 15.9, "asymmetry": 0.16}, "Fe4": {"Vzz_1e21_V_per_m2": 22.1, "asymmetry": 0.29}, "P1": {"Vzz_1e21_V_per_m2": -2.45, "asymmetry": 0.71}, "P2": {"Vzz_1e21_V_per_m2": 1.72, "asymmetry": 0.95}, "P3": {"Vzz_1e21_V_per_m2": -1.46, "asymmetry": 0.92}, "O1": {"Vzz_1e21_V_per_m2": 8.69, "asymmetry": 0.19, "isotope": "17O", "quadrupole_coupling_size_MHz": 5.38, "highest_NQR_line_MHz": 1.6}, "O2": {"Vzz_1e21_V_per_m2": 9.56, "asymmetry": 0.13, "isotope": "17O", "quadrupole_coupling_size_MHz": 5.92, "highest_NQR_line_MHz": 1.77}, "O3": {"Vzz_1e21_V_per_m2": 9.38, "asymmetry": 0.42, "isotope": "17O", "quadrupole_coupling_size_MHz": 5.8, "highest_NQR_line_MHz": 1.69}, "O4": {"Vzz_1e21_V_per_m2": 9.11, "asymmetry": 0.41, "isotope": "17O", "quadrupole_coupling_size_MHz": 5.64, "highest_NQR_line_MHz": 1.64}, "O5": {"Vzz_1e21_V_per_m2": 7.65, "asymmetry": 0.37, "isotope": "17O", "quadrupole_coupling_size_MHz": 4.74, "highest_NQR_line_MHz": 1.39}, "O6": {"Vzz_1e21_V_per_m2": 8.88, "asymmetry": 0.03, "isotope": "17O", "quadrupole_coupling_size_MHz": 5.49, "highest_NQR_line_MHz": 1.65}, "O7": {"Vzz_1e21_V_per_m2": 7.21, "asymmetry": 0.25, "isotope": "17O", "quadrupole_coupling_size_MHz": 4.47, "highest_NQR_line_MHz": 1.32}, "O8": {"Vzz_1e21_V_per_m2": 9.64, "asymmetry": 0.13, "isotope": "17O", "quadrupole_coupling_size_MHz": 5.97, "highest_NQR_line_MHz": 1.79}, "O9": {"Vzz_1e21_V_per_m2": 8.0, "asymmetry": 0.13, "isotope": "17O", "quadrupole_coupling_size_MHz": 4.95, "highest_NQR_line_MHz": 1.48}, "O10": {"Vzz_1e21_V_per_m2": 8.89, "asymmetry": 0.31, "isotope": "17O", "quadrupole_coupling_size_MHz": 5.5, "highest_NQR_line_MHz": 1.62}, "O11": {"Vzz_1e21_V_per_m2": 9.81, "asymmetry": 0.2, "isotope": "17O", "quadrupole_coupling_size_MHz": 6.07, "highest_NQR_line_MHz": 1.81}, "O12": {"Vzz_1e21_V_per_m2": 8.6, "asymmetry": 0.26, "isotope": "17O", "quadrupole_coupling_size_MHz": 5.32, "highest_NQR_line_MHz": 1.58}}}, "ground_state": {"method": "r²SCAN+U", "program": "dft", "energy_above_hull_meV_per_atom": 3, "magnetic_order": "ferrimagnetic", "kind_of_order_is_decided_in_this_method": false}, "notes_on_the_results": {"notes": ["Where the asymmetry is near 1, Vzz's sign and axis say little.", "The remaining notes are on the crystal's structure and ground state.", "The crystal's relaxation began in space group Pnnm with 80 atoms in the primitive cell, and didn't keep that symmetry.", "The magnetic order is undecided, since the lowest states are too close to rank with confidence.", "The electrons with a U may settle in several states, and this is the lowest that a search found in this cell."]}, "run_times": {"this_property": ["r²SCAN+U single point with electric field gradients (80 atoms, 40 k-points, spin-polarised): 4.8 min on 16 vCPUs (AMD EPYC)."]}}